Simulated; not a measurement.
{"formula": "Ca2(O2)F2", "space_group": "C2/m", "property": "band gap", "method": {"name": "HSE06, without phonons or spin–orbit coupling, but for the values that name the coupling", "program": "dft", "known_error": "In our tests on crystals other than halides to which it gave 4 to 6 eV, HSE06 missed 14 measured band gaps by 0.4 eV on average, nearly always too narrow, and 28 edges of absorption by as much, either way."}, "notes": ["HSE06's band edges were sought on its k-mesh, at points where the ground state's bands lie at or near their edges, and where its own levels pointed to a narrower gap. So a place that symmetry doesn't fix is usually taken from those bands, and is only rough.", "Coordinates of k are in the reciprocal axes of the conventional cell."], "caution": "The crystal's structure or ground state is in some doubt; see the notes after the results.", "structure": {"cell": {"a": 5.994, "b": 4.197, "c": 6.156, "beta": 93.66}, "sites": [["Ca", "4i", 0.1999, 0, 0.759], ["O", "4g", 0, 0.3235, 0], ["F", "4i", 0.189, 0, 0.3758]], "relaxed_in": "r²SCAN", "starting_structure": "a calculated one from the Open Quantum Materials Database"}, "values": {"band_gap_eV": 4.92, "gap_type": "indirect", "valence_top_at": "zone-boundary point k = (1, 0, 0)", "conduction_bottom_at": "near k = (0, 0.51, 0)", "least_direct_gap_eV": 5.59, "least_direct_gap_at": "near k = (0, 0.54, 0)", "band_gap_with_spin_orbit_eV": 4.92}, "ground_state": {"method": "r²SCAN", "program": "dft", "energy_above_hull_meV_per_atom": 27, "band_gap_eV": 3.34, "magnetic_order": "none"}, "notes_on_the_results": {"notes": ["Spin–orbit coupling doesn't change the gap in r²SCAN on this structure, and so is taken not to change HSE06's.", "The remaining notes are on the crystal's structure and ground state.", "Another structure of this formula, one from OQMD in space group C2/m too but with its atoms arranged differently, lies 22 meV per atom below the crystal."]}, "run_times": {"this_property": ["HSE06 single point with band energies (6 atoms, 75 k-points, bands at 7 k-points): 5 s on 16 vCPUs (AMD EPYC).", "r²SCAN+SOC single point with band energies (6 atoms, 128 k-points, with a search for the band edges over many further k-points): 7 s on 16 vCPUs (AMD EPYC).", "Together these used 3.2 vCPU-minutes.", "Of these, the runs added for a study of the band edges with spin–orbit coupling (methods run: r²SCAN+SOC) used 1.9 vCPU-minutes.", "A calculation may also rest on runs that weren't added for it."]}}